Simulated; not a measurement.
{"material": "amorphous Sc₀.₉La₀.₁O₀.₉₁N₀.₃₉ on GaN", "family": "amorphous insulators on GaN and silicon carbide", "design": {"channel": "GaN", "host": "Sc", "guest": "La", "share": 0.1, "nitrogen": 0.3}, "what": "one periodic stack of amorphous Sc₀.₉La₀.₁O₀.₉₁N₀.₃₉ and GaN(0001), with two interfaces", "formula": "Ga120La5Sc45H18N142O51", "method": "Quenched from the melt with the learned potential PET-MAD, and partly relaxed in r²SCAN with the channel's inner planes held. The barriers use this stack's line-up, HSE06 edges for the channel, and dielectric-dependent PBE0 edges for the vibrating glass. The channel is two mirrored halves, whose backs are capped with hydrogen and face each other across a gap.", "check_against_measurements": {"summary": "Barriers for holes were compared with 18 photoemission values from three groups, mostly of simple oxides on GaN. A change of insulator within one group's values was 0.63 eV off, against 1.03 eV for predicting no change, but among the metal oxides alone it was hardly better than predicting no change. Barriers for electrons failed the same check (1.6 eV off, no better than no change), and oxynitrides, the interface's own dipole and the other properties are unchecked.", "properties": {"barrier for holes": {"bar": "missed, with an error in a change of 0.63 eV, where 0.5 was allowed and predicting no change gives 1.03", "least_change_taken_as_resolved": "0.65 eV"}}, "failed": {"barrier for electrons": "an error in a change of 1.63 eV, against a bar of 0.50 and 1.60 for predicting no change"}}, "known_limit": "Against 12 measured cases on GaN and SiC, ten of this method's conduction edges were within about 0.8 eV, as often high as low. MgO's was about 3 eV too low, and that of an oxide of Al and Ti 1.5 eV too high. So a change in the barrier for electrons between insulators was no better than predicting none.", "caveats": ["By our own rule, a cell is partly crystallised if its cations' strongest Bragg peak is over half a perfect crystal's. Glassy ones have 0.15 to 0.4 of it, and some lie between.", "The hybrid's gaps of these glasses can miss those of real films by about 2 eV either way. Silica's is 9.9 eV against a measured 8.9 (Afanas'ev and Stesmans, 2000), and MgO's barriers on GaN are 2.3 eV for holes and 0.1 for electrons, against a measured 1.2 and 2.8 (Supardan and colleagues, 2019)."], "quench_ps": 13.8, "partly_crystallised": false, "strongest_bragg_peak_of_the_cations": 0.426, "barriers_ev": {"electrons": 1.141, "holes": -0.434}, "r2scan_gap_at_one_k_point_ev": 0.524, "largest_force_left_ev_angstrom": 0.116, "structure_from_learned_potential": {"lattice_angstrom": [[9.567, 5.524, 0.0], [-9.567, 5.524, 0.0], [0.0, 0.0, 47.217]], "sites_fractional": [["Ga", 0.9936, 0.5037, 0.5984], ["Ga", 0.1654, 0.8409, 0.5856], ["Ga", 0.9952, 0.0092, 0.5968], ["Ga", 0.1588, 0.3374, 0.585], ["Ga", 0.3324, 0.6732, 0.5864], ["Ga", 0.3363, 0.1756, 0.5933], ["Ga", 0.503, 0.5082, 0.5953], ["Ga", 0.6645, 0.8371, 0.5961], ["Ga", 0.5012, 0.0086, 0.5944], ["Ga", 0.6661, 0.341, 0.5963], ["Ga", 0.8292, 0.6685, 0.5965], ["Ga", 0.8274, 0.1694, 0.5977], ["N", 0.1635, 0.6705, 0.5804], ["N", 0.3336, 0.007, 0.5799], ["N", 0.1645, 0.1711, 0.581], ["N", 0.3305, 0.5041, 0.58], ["N", 0.4983, 0.84, 0.5801], ["N", 0.4995, 0.341, 0.5801], ["N", 0.6657, 0.6729, 0.5804], ["N", 0.8303, 0.0053, 0.5812], ["N", 0.666, 0.1733, 0.5808], ["N", 0.8333, 0.506, 0.5808], ["N", 0.998, 0.8419, 0.5817], ["N", 0.9926, 0.3376, 0.5807], ["Ga", 0.1638, 0.6645, 0.5377], ["Ga", 0.3362, 0.0027, 0.538], ["Ga", 0.166, 0.1642, 0.5385], ["Ga", 0.3358, 0.5006, 0.5374], ["Ga", 0.5032, 0.8366, 0.5384], ["Ga", 0.5019, 0.3351, 0.5394], ["Ga", 0.6671, 0.6677, 0.5397], ["Ga", 0.8326, 0.0011, 0.5402], ["Ga", 0.6678, 0.169, 0.5399], ["Ga", 0.8325, 0.5005, 0.5402], ["Ga", 0.9958, 0.8336, 0.539], ["Ga", 0.9948, 0.3331, 0.5388], ["N", 0.0, 0.5, 0.5257], ["N", 0.1667, 0.8333, 0.5257], ["N", 0.0, 0.0, 0.5257], ["N", 0.1667, 0.3333, 0.5257], ["N", 0.3333, 0.6667, 0.5257], ["N", 0.3333, 0.1667, 0.5257], ["N", 0.5, 0.5, 0.5257], ["N", 0.6667, 0.8333, 0.5257], ["N", 0.5, 0.0, 0.5257], ["N", 0.6667, 0.3333, 0.5257], ["N", 0.8333, 0.6667, 0.5257], ["N", 0.8333, 0.1667, 0.5257], ["Ga", 0.0, 0.5, 0.4842], ["Ga", 0.1667, 0.8333, 0.4842], ["Ga", 0.0, 0.0, 0.4842], ["Ga", 0.1667, 0.3333, 0.4842], ["Ga", 0.3333, 0.6667, 0.4842], ["Ga", 0.3333, 0.1667, 0.4842], ["Ga", 0.5, 0.5, 0.4842], ["Ga", 0.6667, 0.8333, 0.4842], ["Ga", 0.5, 0.0, 0.4842], ["Ga", 0.6667, 0.3333, 0.4842], ["Ga", 0.8333, 0.6667, 0.4842], ["Ga", 0.8333, 0.1667, 0.4842], ["N", 0.1667, 0.6667, 0.4707], ["N", 0.3333, 1.0, 0.4707], ["N", 0.1667, 0.1667, 0.4707], ["N", 0.3333, 0.5, 0.4707], ["N", 0.5, 0.8333, 0.4707], ["N", 0.5, 0.3333, 0.4707], ["N", 0.6667, 0.6667, 0.4707], ["N", 0.8333, 1.0, 0.4707], ["N", 0.6667, 0.1667, 0.4707], ["N", 0.8333, 0.5, 0.4707], ["N", 0.0, 0.8333, 0.4707], ["N", 1.0, 0.3333, 0.4707], ["Ga", 0.1667, 0.6667, 0.4292], ["Ga", 0.3333, 1.0, 0.4292], ["Ga", 0.1667, 0.1667, 0.4292], ["Ga", 0.3333, 0.5, 0.4292], ["Ga", 0.5, 0.8333, 0.4292], ["Ga", 0.5, 0.3333, 0.4292], ["Ga", 0.6667, 0.6667, 0.4292], ["Ga", 0.8333, 1.0, 0.4292], ["Ga", 0.6667, 0.1667, 0.4292], ["Ga", 0.8333, 0.5, 0.4292], ["Ga", 0.0, 0.8333, 0.4292], ["Ga", 1.0, 0.3333, 0.4292], ["N", 0.0, 0.5, 0.4157], ["N", 0.1667, 0.8333, 0.4157], ["N", 0.0, 0.0, 0.4157], ["N", 0.1667, 0.3333, 0.4157], ["N", 0.3333, 0.6667, 0.4157], ["N", 0.3333, 0.1667, 0.4157], ["N", 0.5, 0.5, 0.4157], ["N", 0.6667, 0.8333, 0.4157], ["N", 0.5, 0.0, 0.4157], ["N", 0.6667, 0.3333, 0.4157], ["N", 0.8333, 0.6667, 0.4157], ["N", 0.8333, 0.1667, 0.4157], ["Ga", 0.0, 0.5, 0.3742], ["Ga", 0.1667, 0.8333, 0.3742], ["Ga", 0.0, 0.0, 0.3742], ["Ga", 0.1667, 0.3333, 0.3742], ["Ga", 0.3333, 0.6667, 0.3742], ["Ga", 0.3333, 0.1667, 0.3742], ["Ga", 0.5, 0.5, 0.3742], ["Ga", 0.6667, 0.8333, 0.3742], ["Ga", 0.5, 0.0, 0.3742], ["Ga", 0.6667, 0.3333, 0.3742], ["Ga", 0.8333, 0.6667, 0.3742], ["Ga", 0.8333, 0.1667, 0.3742], ["N", 0.1667, 0.6667, 0.3607], ["N", 0.3333, 1.0, 0.3607], ["N", 0.1667, 0.1667, 0.3607], ["N", 0.3333, 0.5, 0.3607], ["N", 0.5, 0.8333, 0.3607], ["N", 0.5, 0.3333, 0.3607], ["N", 0.6667, 0.6667, 0.3607], ["N", 0.8333, 1.0, 0.3607], ["N", 0.6667, 0.1667, 0.3607], ["N", 0.8333, 0.5, 0.3607], ["N", 0.0, 0.8333, 0.3607], ["N", 1.0, 0.3333, 0.3607], ["H", 0.3333, 1.0, 0.3391], ["H", 0.1667, 0.1667, 0.3391], ["H", 0.3333, 0.5, 0.3391], ["H", 0.5, 0.8333, 0.3391], ["H", 0.6667, 0.6667, 0.3391], ["H", 0.6667, 0.1667, 0.3391], ["H", 0.8333, 0.5, 0.3391], ["H", 0.0, 0.8333, 0.3391], ["H", 1.0, 0.3333, 0.3391], ["Ga", 0.0077, 0.4961, 0.9997], ["Ga", 0.17, 0.8312, 0.0004], ["Ga", 0.0046, 0.9981, 0.0077], ["Ga", 0.18, 0.3405, 0.9966], ["Ga", 0.3389, 0.6676, 0.9953], ["Ga", 0.3375, 0.1626, 0.9995], ["Ga", 0.5041, 0.5028, 0.0005], ["Ga", 0.6714, 0.8297, 0.0], ["Ga", 0.5108, 0.9981, 0.9985], ["Ga", 0.6705, 0.3328, 0.0083], ["Ga", 0.8297, 0.6546, 0.9951], ["Ga", 0.8472, 0.1687, 0.9994], ["N", 0.1714, 0.6661, 0.0127], ["N", 0.3418, 0.9982, 0.0128], ["N", 0.1732, 0.1663, 0.0133], ["N", 0.339, 0.5042, 0.0137], ["N", 0.505, 0.8326, 0.013], ["N", 0.5014, 0.3314, 0.0139], ["N", 0.6746, 0.6654, 0.0135], ["N", 0.8369, 0.9984, 0.0142], ["N", 0.6755, 0.1658, 0.0128], ["N", 0.8401, 0.4977, 0.014], ["N", 0.999, 0.8267, 0.0127], ["N", 0.0098, 0.3312, 0.0137], ["Ga", 0.1685, 0.6662, 0.0542], ["Ga", 0.3347, 0.9996, 0.0545], ["Ga", 0.1691, 0.1694, 0.0554], ["Ga", 0.3334, 0.5013, 0.0543], ["Ga", 0.4992, 0.8317, 0.0542], ["Ga", 0.4983, 0.3337, 0.0559], ["Ga", 0.6682, 0.6666, 0.0545], ["Ga", 0.8318, 0.9994, 0.0559], ["Ga", 0.6674, 0.164, 0.0556], ["Ga", 0.8369, 0.5026, 0.0556], ["Ga", 0.9993, 0.8299, 0.0552], ["Ga", 0.002, 0.3333, 0.0546], ["N", 0.0, 0.5, 0.0686], ["N", 0.1667, 0.8333, 0.0686], ["N", 0.0, 0.0, 0.0686], ["N", 0.1667, 0.3333, 0.0686], ["N", 0.3333, 0.6667, 0.0686], ["N", 0.3333, 0.1667, 0.0686], ["N", 0.5, 0.5, 0.0686], ["N", 0.6667, 0.8333, 0.0686], ["N", 0.5, 0.0, 0.0686], ["N", 0.6667, 0.3333, 0.0686], ["N", 0.8333, 0.6667, 0.0686], ["N", 0.8333, 0.1667, 0.0686], ["Ga", 0.0, 0.5, 0.11], ["Ga", 0.1667, 0.8333, 0.11], ["Ga", 0.0, 0.0, 0.11], ["Ga", 0.1667, 0.3333, 0.11], ["Ga", 0.3333, 0.6667, 0.11], ["Ga", 0.3333, 0.1667, 0.11], ["Ga", 0.5, 0.5, 0.11], ["Ga", 0.6667, 0.8333, 0.11], ["Ga", 0.5, 0.0, 0.11], ["Ga", 0.6667, 0.3333, 0.11], ["Ga", 0.8333, 0.6667, 0.11], ["Ga", 0.8333, 0.1667, 0.11], ["N", 0.1667, 0.6667, 0.1236], ["N", 0.3333, 1.0, 0.1236], ["N", 0.1667, 0.1667, 0.1236], ["N", 0.3333, 0.5, 0.1236], ["N", 0.5, 0.8333, 0.1236], ["N", 0.5, 0.3333, 0.1236], ["N", 0.6667, 0.6667, 0.1236], ["N", 0.8333, 1.0, 0.1236], ["N", 0.6667, 0.1667, 0.1236], ["N", 0.8333, 0.5, 0.1236], ["N", 0.0, 0.8333, 0.1236], ["N", 1.0, 0.3333, 0.1236], ["Ga", 0.1667, 0.6667, 0.165], ["Ga", 0.3333, 1.0, 0.165], ["Ga", 0.1667, 0.1667, 0.165], ["Ga", 0.3333, 0.5, 0.165], ["Ga", 0.5, 0.8333, 0.165], ["Ga", 0.5, 0.3333, 0.165], ["Ga", 0.6667, 0.6667, 0.165], ["Ga", 0.8333, 1.0, 0.165], ["Ga", 0.6667, 0.1667, 0.165], ["Ga", 0.8333, 0.5, 0.165], ["Ga", 0.0, 0.8333, 0.165], ["Ga", 1.0, 0.3333, 0.165], ["N", 0.0, 0.5, 0.1786], ["N", 0.1667, 0.8333, 0.1786], ["N", 0.0, 0.0, 0.1786], ["N", 0.1667, 0.3333, 0.1786], ["N", 0.3333, 0.6667, 0.1786], ["N", 0.3333, 0.1667, 0.1786], ["N", 0.5, 0.5, 0.1786], ["N", 0.6667, 0.8333, 0.1786], ["N", 0.5, 0.0, 0.1786], ["N", 0.6667, 0.3333, 0.1786], ["N", 0.8333, 0.6667, 0.1786], ["N", 0.8333, 0.1667, 0.1786], ["Ga", 0.0, 0.5, 0.22], ["Ga", 0.1667, 0.8333, 0.22], ["Ga", 0.0, 0.0, 0.22], ["Ga", 0.1667, 0.3333, 0.22], ["Ga", 0.3333, 0.6667, 0.22], ["Ga", 0.3333, 0.1667, 0.22], ["Ga", 0.5, 0.5, 0.22], ["Ga", 0.6667, 0.8333, 0.22], ["Ga", 0.5, 0.0, 0.22], ["Ga", 0.6667, 0.3333, 0.22], ["Ga", 0.8333, 0.6667, 0.22], ["Ga", 0.8333, 0.1667, 0.22], ["N", 0.1667, 0.6667, 0.2336], ["N", 0.3333, 1.0, 0.2336], ["N", 0.1667, 0.1667, 0.2336], ["N", 0.3333, 0.5, 0.2336], ["N", 0.5, 0.8333, 0.2336], ["N", 0.5, 0.3333, 0.2336], ["N", 0.6667, 0.6667, 0.2336], ["N", 0.8333, 1.0, 0.2336], ["N", 0.6667, 0.1667, 0.2336], ["N", 0.8333, 0.5, 0.2336], ["N", 0.0, 0.8333, 0.2336], ["N", 1.0, 0.3333, 0.2336], ["H", 0.3333, 1.0, 0.2552], ["H", 0.1667, 0.1667, 0.2552], ["H", 0.3333, 0.5, 0.2552], ["H", 0.5, 0.8333, 0.2552], ["H", 0.6667, 0.6667, 0.2552], ["H", 0.6667, 0.1667, 0.2552], ["H", 0.8333, 0.5, 0.2552], ["H", 0.0, 0.8333, 0.2552], ["H", 1.0, 0.3333, 0.2552], ["O", 0.5344, 0.0159, 0.9582], ["Sc", 0.5173, 0.9146, 0.7734], ["N", 0.6655, 0.6548, 0.8559], ["Sc", 0.0337, 0.0528, 0.772], ["N", 0.1282, 0.0009, 0.7404], ["O", 0.8031, 0.3673, 0.7431], ["N", 0.938, 0.0501, 0.9044], ["O", 0.1603, 0.5002, 0.7373], ["O", 0.3549, 0.1573, 0.9604], ["Sc", 0.1147, 0.3127, 0.7211], ["Sc", 0.4913, 0.6873, 0.6591], ["O", 0.3723, 0.4613, 0.8487], ["N", 0.3465, 0.6734, 0.9555], ["N", 0.6304, 0.1771, 0.6865], ["O", 0.7268, 0.6335, 0.7959], ["O", 0.9553, 0.8357, 0.6859], ["Sc", 0.65, 0.7133, 0.7667], ["O", 0.3307, 0.1773, 0.632], ["O", 0.6322, 0.6751, 0.685], ["O", 0.469, 0.1974, 0.7362], ["Sc", 0.6993, 0.2899, 0.8197], ["Sc", 0.1453, 0.8173, 0.7417], ["Sc", 0.0465, 0.0725, 0.8356], ["O", 0.6194, 0.8241, 0.9064], ["Sc", 0.1709, 0.5468, 0.933], ["O", 0.3142, 0.3561, 0.7377], ["Sc", 0.1303, 0.0257, 0.8961], ["La", 0.4647, 0.7105, 0.8672], ["Sc", 0.7909, 0.5159, 0.7733], ["Sc", 0.2428, 0.3911, 0.8857], ["Sc", 0.8222, 0.8475, 0.6553], ["N", 0.4803, 0.6737, 0.7402], ["Sc", 0.4612, 0.3347, 0.7648], ["Sc", 0.3155, 0.5296, 0.7651], ["La", 0.0421, 0.7163, 0.6611], ["O", 0.0429, 0.6186, 0.9152], ["Sc", 0.8282, 0.3523, 0.6568], ["N", 0.4805, 0.8437, 0.6884], ["O", 0.486, 0.358, 0.6859], ["N", 0.8114, 0.9919, 0.6858], ["O", 0.6729, 0.8337, 0.9612], ["O", 0.3291, 0.0358, 0.6886], ["Sc", 0.958, 0.9652, 0.7125], ["Sc", 0.8076, 0.8546, 0.8891], ["O", 0.1803, 0.0326, 0.8548], ["O", 0.8718, 0.4519, 0.8053], ["O", 0.9855, 0.3364, 0.6932], ["Sc", 0.4751, 0.0137, 0.712], ["La", 0.8116, 0.4071, 0.9336], ["N", 0.8327, 0.6843, 0.6359], ["O", 0.0864, 0.2659, 0.8524], ["O", 0.129, 0.1762, 0.6931], ["N", 0.9689, 0.8123, 0.8962], ["N", 0.8315, 0.6105, 0.957], ["Sc", 0.6502, 0.8595, 0.7131], ["Sc", 0.4842, 0.169, 0.6558], ["O", 0.8231, 0.9731, 0.8496], ["Sc", 0.3877, 0.3357, 0.9381], ["O", 0.1723, 0.8572, 0.9612], ["O", 0.4937, 0.0191, 0.6328], ["O", 0.3334, 0.5246, 0.6869], ["Sc", 0.3518, 0.9912, 0.9433], ["Sc", 0.2646, 0.8972, 0.8558], ["Sc", 0.513, 0.6634, 0.9398], ["O", 0.9908, 0.0311, 0.6357], ["Sc", 0.9994, 0.7491, 0.9366], ["Sc", 0.6471, 0.3368, 0.7115], ["O", 0.5148, 0.5064, 0.962], ["Sc", 0.0379, 0.2107, 0.9361], ["N", 0.209, 0.338, 0.9579], ["Sc", 0.9765, 0.4885, 0.7173], ["Sc", 0.6571, 0.5179, 0.6546], ["O", 0.6209, 0.495, 0.7424], ["Sc", 0.0714, 0.6066, 0.8054], ["Sc", 0.6436, 0.01, 0.6578], ["O", 0.0035, 0.6558, 0.7661], ["O", 0.7994, 0.8555, 0.7414], ["Sc", 0.556, 0.4865, 0.825], ["N", 0.0058, 0.5191, 0.6371], ["N", 0.4667, 0.9353, 0.8493], ["O", 0.7518, 0.1945, 0.8504], ["O", 0.4585, 0.5035, 0.9065], ["N", 0.6147, 0.8229, 0.7996], ["N", 0.6556, 0.3484, 0.6359], ["N", 0.6651, 0.1158, 0.7928], ["Sc", 0.7656, 0.7964, 0.8231], ["O", 0.0411, 0.3437, 0.9065], ["O", 0.6387, 0.009, 0.7388], ["Sc", 0.6961, 0.9984, 0.9373], ["O", 0.9532, 0.9283, 0.8047], ["O", 0.0081, 0.4667, 0.9616], ["O", 0.5748, 0.3431, 0.8497], ["O", 0.2296, 0.228, 0.9078], ["O", 0.5998, 0.3606, 0.7934], ["O", 0.8283, 0.4915, 0.6895], ["Sc", 0.2855, 0.1457, 0.7147], ["Sc", 0.9546, 0.1583, 0.6649], ["N", 0.111, 0.711, 0.8419], ["N", 0.3433, 0.8523, 0.7458], ["Sc", 0.8978, 0.1866, 0.8806], ["O", 0.9715, 0.1755, 0.7493], ["O", 0.8576, 0.1464, 0.9607], ["N", 0.8257, 0.1789, 0.6374], ["O", 0.1226, 0.6877, 0.7069], ["O", 0.4104, 0.4551, 0.7916], ["O", 0.7942, 0.4782, 0.8876], ["Sc", 0.6102, 0.4743, 0.8857], ["La", 0.555, 0.1522, 0.8824], ["O", 0.3042, 0.9797, 0.9012], ["Sc", 0.9749, 0.6447, 0.8773], ["Sc", 0.6606, 0.0051, 0.8292], ["Sc", 0.2234, 0.3794, 0.8201], ["O", 0.1549, 0.1934, 0.8011], ["O", 0.7319, 0.1545, 0.9079], ["Sc", 0.787, 0.1817, 0.7577], ["Sc", 0.4867, 0.5213, 0.7122], ["La", 0.2909, 0.3336, 0.6544], ["N", 0.6435, 0.8436, 0.6351], ["Sc", 0.3206, 0.6953, 0.7146], ["N", 0.4808, 0.5175, 0.6344], ["O", 0.274, 0.5835, 0.8929], ["O", 0.5496, 0.3118, 0.9147], ["O", 0.1993, 0.5247, 0.7994]]}, "structure_after_r2scan": {"lattice_angstrom": [[9.567, 5.524, 0.0], [-9.567, 5.524, 0.0], [0.0, 0.0, 47.217]], "sites_fractional": [["Ga", 0.9922, 0.5006, 0.5989], ["Ga", 0.1646, 0.8388, 0.5859], ["Ga", 0.9928, 0.0058, 0.5973], ["Ga", 0.1581, 0.3351, 0.5853], ["Ga", 0.3315, 0.6706, 0.5874], ["Ga", 0.3343, 0.1732, 0.594], ["Ga", 0.5018, 0.5049, 0.5962], ["Ga", 0.6623, 0.8338, 0.5968], ["Ga", 0.4996, 0.0057, 0.5948], ["Ga", 0.6639, 0.3373, 0.5969], ["Ga", 0.8268, 0.6645, 0.5971], ["Ga", 0.8252, 0.1657, 0.5983], ["N", 0.1624, 0.6683, 0.5806], ["N", 0.3326, 0.0053, 0.58], ["N", 0.1625, 0.1681, 0.581], ["N", 0.33, 0.502, 0.5799], ["N", 0.497, 0.8378, 0.5803], ["N", 0.4977, 0.338, 0.5803], ["N", 0.6641, 0.6699, 0.5806], ["N", 0.8288, 0.0024, 0.5814], ["N", 0.6642, 0.1701, 0.581], ["N", 0.8319, 0.5029, 0.5811], ["N", 0.9967, 0.8393, 0.5819], ["N", 0.9916, 0.3348, 0.581], ["Ga", 0.1639, 0.6643, 0.5382], ["Ga", 0.3363, 0.0029, 0.5385], ["Ga", 0.1658, 0.164, 0.5389], ["Ga", 0.3358, 0.5004, 0.5378], ["Ga", 0.5029, 0.8365, 0.5389], ["Ga", 0.5017, 0.3349, 0.5398], ["Ga", 0.6668, 0.6675, 0.5402], ["Ga", 0.8322, 0.0008, 0.5406], ["Ga", 0.6676, 0.1686, 0.5403], ["Ga", 0.8321, 0.5001, 0.5406], ["Ga", 0.9953, 0.8334, 0.5394], ["Ga", 0.9944, 0.3328, 0.5393], ["N", 0.0, 0.5, 0.5257], ["N", 0.1667, 0.8333, 0.5257], ["N", 0.0, 0.0, 0.5257], ["N", 0.1667, 0.3333, 0.5257], ["N", 0.3333, 0.6667, 0.5257], ["N", 0.3333, 0.1667, 0.5257], ["N", 0.5, 0.5, 0.5257], ["N", 0.6667, 0.8333, 0.5257], ["N", 0.5, 0.0, 0.5257], ["N", 0.6667, 0.3333, 0.5257], ["N", 0.8333, 0.6667, 0.5257], ["N", 0.8333, 0.1667, 0.5257], ["Ga", 0.0, 0.5, 0.4842], ["Ga", 0.1667, 0.8333, 0.4842], ["Ga", 0.0, 0.0, 0.4842], ["Ga", 0.1667, 0.3333, 0.4842], ["Ga", 0.3333, 0.6667, 0.4842], ["Ga", 0.3333, 0.1667, 0.4842], ["Ga", 0.5, 0.5, 0.4842], ["Ga", 0.6667, 0.8333, 0.4842], ["Ga", 0.5, 0.0, 0.4842], ["Ga", 0.6667, 0.3333, 0.4842], ["Ga", 0.8333, 0.6667, 0.4842], ["Ga", 0.8333, 0.1667, 0.4842], ["N", 0.1667, 0.6667, 0.4707], ["N", 0.3333, 1.0, 0.4707], ["N", 0.1667, 0.1667, 0.4707], ["N", 0.3333, 0.5, 0.4707], ["N", 0.5, 0.8333, 0.4707], ["N", 0.5, 0.3333, 0.4707], ["N", 0.6667, 0.6667, 0.4707], ["N", 0.8333, 1.0, 0.4707], ["N", 0.6667, 0.1667, 0.4707], ["N", 0.8333, 0.5, 0.4707], ["N", 0.0, 0.8333, 0.4707], ["N", 1.0, 0.3333, 0.4707], ["Ga", 0.1667, 0.6667, 0.4292], ["Ga", 0.3333, 1.0, 0.4292], ["Ga", 0.1667, 0.1667, 0.4292], ["Ga", 0.3333, 0.5, 0.4292], ["Ga", 0.5, 0.8333, 0.4292], ["Ga", 0.5, 0.3333, 0.4292], ["Ga", 0.6667, 0.6667, 0.4292], ["Ga", 0.8333, 1.0, 0.4292], ["Ga", 0.6667, 0.1667, 0.4292], ["Ga", 0.8333, 0.5, 0.4292], ["Ga", 0.0, 0.8333, 0.4292], ["Ga", 1.0, 0.3333, 0.4292], ["N", 0.0, 0.5, 0.4157], ["N", 0.1667, 0.8333, 0.4157], ["N", 0.0, 0.0, 0.4157], ["N", 0.1667, 0.3333, 0.4157], ["N", 0.3333, 0.6667, 0.4157], ["N", 0.3333, 0.1667, 0.4157], ["N", 0.5, 0.5, 0.4157], ["N", 0.6667, 0.8333, 0.4157], ["N", 0.5, 0.0, 0.4157], ["N", 0.6667, 0.3333, 0.4157], ["N", 0.8333, 0.6667, 0.4157], ["N", 0.8333, 0.1667, 0.4157], ["Ga", 0.0, 0.5, 0.3742], ["Ga", 0.1667, 0.8333, 0.3742], ["Ga", 0.0, 0.0, 0.3742], ["Ga", 0.1667, 0.3333, 0.3742], ["Ga", 0.3333, 0.6667, 0.3742], ["Ga", 0.3333, 0.1667, 0.3742], ["Ga", 0.5, 0.5, 0.3742], ["Ga", 0.6667, 0.8333, 0.3742], ["Ga", 0.5, 0.0, 0.3742], ["Ga", 0.6667, 0.3333, 0.3742], ["Ga", 0.8333, 0.6667, 0.3742], ["Ga", 0.8333, 0.1667, 0.3742], ["N", 0.1667, 0.6667, 0.3607], ["N", 0.3333, 1.0, 0.3607], ["N", 0.1667, 0.1667, 0.3607], ["N", 0.3333, 0.5, 0.3607], ["N", 0.5, 0.8333, 0.3607], ["N", 0.5, 0.3333, 0.3607], ["N", 0.6667, 0.6667, 0.3607], ["N", 0.8333, 1.0, 0.3607], ["N", 0.6667, 0.1667, 0.3607], ["N", 0.8333, 0.5, 0.3607], ["N", 0.0, 0.8333, 0.3607], ["N", 1.0, 0.3333, 0.3607], ["H", 0.3333, 1.0, 0.3391], ["H", 0.1667, 0.1667, 0.3391], ["H", 0.3333, 0.5, 0.3391], ["H", 0.5, 0.8333, 0.3391], ["H", 0.6667, 0.6667, 0.3391], ["H", 0.6667, 0.1667, 0.3391], ["H", 0.8333, 0.5, 0.3391], ["H", 0.0, 0.8333, 0.3391], ["H", 1.0, 0.3333, 0.3391], ["Ga", 0.0047, 0.494, 0.9998], ["Ga", 0.1676, 0.8298, 0.0004], ["Ga", 0.002, 0.9969, 0.0075], ["Ga", 0.1776, 0.3398, 0.9964], ["Ga", 0.3366, 0.6659, 0.9956], ["Ga", 0.3353, 0.1609, 0.0001], ["Ga", 0.5016, 0.501, 0.0004], ["Ga", 0.6682, 0.8273, 0.9999], ["Ga", 0.5091, 0.9962, 0.9983], ["Ga", 0.6692, 0.3331, 0.0078], ["Ga", 0.827, 0.6513, 0.9951], ["Ga", 0.8447, 0.1669, 0.9996], ["N", 0.1689, 0.6648, 0.0128], ["N", 0.3398, 0.9962, 0.013], ["N", 0.1711, 0.1652, 0.0134], ["N", 0.3373, 0.5027, 0.0139], ["N", 0.5034, 0.8315, 0.0132], ["N", 0.4999, 0.3303, 0.014], ["N", 0.6723, 0.6635, 0.0135], ["N", 0.834, 0.9961, 0.0143], ["N", 0.6733, 0.1653, 0.0127], ["N", 0.8388, 0.4964, 0.0146], ["N", 0.9973, 0.826, 0.0128], ["N", 0.0076, 0.3294, 0.014], ["Ga", 0.1681, 0.666, 0.054], ["Ga", 0.3346, 0.9991, 0.0544], ["Ga", 0.1688, 0.1695, 0.0551], ["Ga", 0.3331, 0.5011, 0.0542], ["Ga", 0.499, 0.8316, 0.0541], ["Ga", 0.4983, 0.3338, 0.0557], ["Ga", 0.6679, 0.6664, 0.0543], ["Ga", 0.8314, 0.9991, 0.0556], ["Ga", 0.6672, 0.1642, 0.0552], ["Ga", 0.8365, 0.5022, 0.0555], ["Ga", 0.999, 0.8297, 0.0549], ["Ga", 0.0019, 0.3332, 0.0545], ["N", 0.0, 0.5, 0.0686], ["N", 0.1667, 0.8333, 0.0686], ["N", 0.0, 0.0, 0.0686], ["N", 0.1667, 0.3333, 0.0686], ["N", 0.3333, 0.6667, 0.0686], ["N", 0.3333, 0.1667, 0.0686], ["N", 0.5, 0.5, 0.0686], ["N", 0.6667, 0.8333, 0.0686], ["N", 0.5, 0.0, 0.0686], ["N", 0.6667, 0.3333, 0.0686], ["N", 0.8333, 0.6667, 0.0686], ["N", 0.8333, 0.1667, 0.0686], ["Ga", 0.0, 0.5, 0.11], ["Ga", 0.1667, 0.8333, 0.11], ["Ga", 0.0, 0.0, 0.11], ["Ga", 0.1667, 0.3333, 0.11], ["Ga", 0.3333, 0.6667, 0.11], ["Ga", 0.3333, 0.1667, 0.11], ["Ga", 0.5, 0.5, 0.11], ["Ga", 0.6667, 0.8333, 0.11], ["Ga", 0.5, 0.0, 0.11], ["Ga", 0.6667, 0.3333, 0.11], ["Ga", 0.8333, 0.6667, 0.11], ["Ga", 0.8333, 0.1667, 0.11], ["N", 0.1667, 0.6667, 0.1236], ["N", 0.3333, 1.0, 0.1236], ["N", 0.1667, 0.1667, 0.1236], ["N", 0.3333, 0.5, 0.1236], ["N", 0.5, 0.8333, 0.1236], ["N", 0.5, 0.3333, 0.1236], ["N", 0.6667, 0.6667, 0.1236], ["N", 0.8333, 1.0, 0.1236], ["N", 0.6667, 0.1667, 0.1236], ["N", 0.8333, 0.5, 0.1236], ["N", 0.0, 0.8333, 0.1236], ["N", 1.0, 0.3333, 0.1236], ["Ga", 0.1667, 0.6667, 0.165], ["Ga", 0.3333, 1.0, 0.165], ["Ga", 0.1667, 0.1667, 0.165], ["Ga", 0.3333, 0.5, 0.165], ["Ga", 0.5, 0.8333, 0.165], ["Ga", 0.5, 0.3333, 0.165], ["Ga", 0.6667, 0.6667, 0.165], ["Ga", 0.8333, 1.0, 0.165], ["Ga", 0.6667, 0.1667, 0.165], ["Ga", 0.8333, 0.5, 0.165], ["Ga", 0.0, 0.8333, 0.165], ["Ga", 1.0, 0.3333, 0.165], ["N", 0.0, 0.5, 0.1786], ["N", 0.1667, 0.8333, 0.1786], ["N", 0.0, 0.0, 0.1786], ["N", 0.1667, 0.3333, 0.1786], ["N", 0.3333, 0.6667, 0.1786], ["N", 0.3333, 0.1667, 0.1786], ["N", 0.5, 0.5, 0.1786], ["N", 0.6667, 0.8333, 0.1786], ["N", 0.5, 0.0, 0.1786], ["N", 0.6667, 0.3333, 0.1786], ["N", 0.8333, 0.6667, 0.1786], ["N", 0.8333, 0.1667, 0.1786], ["Ga", 0.0, 0.5, 0.22], ["Ga", 0.1667, 0.8333, 0.22], ["Ga", 0.0, 0.0, 0.22], ["Ga", 0.1667, 0.3333, 0.22], ["Ga", 0.3333, 0.6667, 0.22], ["Ga", 0.3333, 0.1667, 0.22], ["Ga", 0.5, 0.5, 0.22], ["Ga", 0.6667, 0.8333, 0.22], ["Ga", 0.5, 0.0, 0.22], ["Ga", 0.6667, 0.3333, 0.22], ["Ga", 0.8333, 0.6667, 0.22], ["Ga", 0.8333, 0.1667, 0.22], ["N", 0.1667, 0.6667, 0.2336], ["N", 0.3333, 1.0, 0.2336], ["N", 0.1667, 0.1667, 0.2336], ["N", 0.3333, 0.5, 0.2336], ["N", 0.5, 0.8333, 0.2336], ["N", 0.5, 0.3333, 0.2336], ["N", 0.6667, 0.6667, 0.2336], ["N", 0.8333, 1.0, 0.2336], ["N", 0.6667, 0.1667, 0.2336], ["N", 0.8333, 0.5, 0.2336], ["N", 0.0, 0.8333, 0.2336], ["N", 1.0, 0.3333, 0.2336], ["H", 0.3333, 1.0, 0.2552], ["H", 0.1667, 0.1667, 0.2552], ["H", 0.3333, 0.5, 0.2552], ["H", 0.5, 0.8333, 0.2552], ["H", 0.6667, 0.6667, 0.2552], ["H", 0.6667, 0.1667, 0.2552], ["H", 0.8333, 0.5, 0.2552], ["H", 0.0, 0.8333, 0.2552], ["H", 1.0, 0.3333, 0.2552], ["O", 0.5299, 0.0113, 0.9586], ["Sc", 0.5114, 0.8991, 0.7729], ["N", 0.6563, 0.6406, 0.8568], ["Sc", 0.0145, 0.0328, 0.7723], ["N", 0.1213, 0.9919, 0.741], ["O", 0.7955, 0.3578, 0.7431], ["N", 0.8997, 0.0314, 0.9085], ["O", 0.1529, 0.4902, 0.7374], ["O", 0.3507, 0.1537, 0.9615], ["Sc", 0.1049, 0.3009, 0.7221], ["Sc", 0.4866, 0.6811, 0.6602], ["O", 0.3614, 0.445, 0.8493], ["N", 0.3404, 0.6681, 0.9561], ["N", 0.6227, 0.1685, 0.6867], ["O", 0.7167, 0.6186, 0.7967], ["O", 0.9457, 0.8246, 0.6866], ["Sc", 0.646, 0.7041, 0.7676], ["O", 0.3232, 0.1716, 0.6324], ["O", 0.6286, 0.6696, 0.6858], ["O", 0.4614, 0.1864, 0.7362], ["Sc", 0.6901, 0.2748, 0.8195], ["Sc", 0.1366, 0.8063, 0.742], ["Sc", 0.0387, 0.0574, 0.8355], ["O", 0.6086, 0.8074, 0.9064], ["Sc", 0.1651, 0.5333, 0.934], ["O", 0.308, 0.3472, 0.7376], ["Sc", 0.1343, 0.0123, 0.8959], ["La", 0.454, 0.6939, 0.8674], ["Sc", 0.7834, 0.5029, 0.7738], ["Sc", 0.2301, 0.3751, 0.886], ["Sc", 0.8147, 0.8395, 0.6559], ["N", 0.4751, 0.6669, 0.7415], ["Sc", 0.4534, 0.3222, 0.765], ["Sc", 0.3069, 0.5145, 0.7656], ["La", 0.0414, 0.7162, 0.662], ["O", 0.0359, 0.6059, 0.915], ["Sc", 0.8261, 0.3473, 0.6571], ["N", 0.4772, 0.8357, 0.689], ["O", 0.4828, 0.3525, 0.6861], ["N", 0.8053, 0.985, 0.6864], ["O", 0.6658, 0.8254, 0.9614], ["O", 0.3216, 0.028, 0.6886], ["Sc", 0.9524, 0.957, 0.713], ["Sc", 0.7976, 0.8405, 0.8894], ["O", 0.1771, 0.021, 0.8548], ["O", 0.8636, 0.4368, 0.8053], ["O", 0.9771, 0.3265, 0.6935], ["Sc", 0.4661, 0.0052, 0.7128], ["La", 0.8055, 0.3913, 0.9328], ["N", 0.8281, 0.6773, 0.6363], ["O", 0.0772, 0.2485, 0.8535], ["O", 0.1203, 0.1667, 0.6936], ["N", 0.9665, 0.8064, 0.8969], ["N", 0.8268, 0.6001, 0.9577], ["Sc", 0.6453, 0.8523, 0.7139], ["Sc", 0.4757, 0.1611, 0.6566], ["O", 0.8199, 0.9603, 0.8507], ["Sc", 0.3791, 0.3281, 0.9384], ["O", 0.1678, 0.8559, 0.9613], ["O", 0.4849, 0.0108, 0.6332], ["O", 0.3317, 0.5202, 0.6876], ["Sc", 0.3511, 0.99, 0.9438], ["Sc", 0.2574, 0.8816, 0.8557], ["Sc", 0.5049, 0.656, 0.9398], ["O", 0.984, 0.023, 0.6361], ["Sc", 0.996, 0.7362, 0.937], ["Sc", 0.6406, 0.3282, 0.7119], ["O", 0.5082, 0.4999, 0.9622], ["Sc", 0.0309, 0.2014, 0.9364], ["N", 0.2039, 0.338, 0.9578], ["Sc", 0.9697, 0.4787, 0.7176], ["Sc", 0.6549, 0.5107, 0.6557], ["O", 0.6132, 0.4839, 0.7429], ["Sc", 0.0631, 0.5928, 0.8056], ["Sc", 0.6366, 0.0036, 0.6585], ["O", 0.9959, 0.6438, 0.7663], ["O", 0.7968, 0.8528, 0.7428], ["Sc", 0.5458, 0.4715, 0.8254], ["N", 0.0095, 0.5149, 0.6376], ["N", 0.4598, 0.9216, 0.8501], ["O", 0.7425, 0.18, 0.8505], ["O", 0.4462, 0.4879, 0.907], ["N", 0.6117, 0.8126, 0.8003], ["N", 0.6522, 0.3426, 0.6362], ["N", 0.6558, 0.1013, 0.793], ["Sc", 0.7593, 0.7816, 0.824], ["O", 0.0294, 0.3299, 0.9068], ["O", 0.63, 0.0007, 0.7387], ["Sc", 0.7061, 0.9907, 0.9353], ["O", 0.9478, 0.9091, 0.8055], ["O", 0.0021, 0.4597, 0.9622], ["O", 0.566, 0.3306, 0.8502], ["O", 0.2089, 0.2095, 0.9094], ["O", 0.5912, 0.3463, 0.7936], ["O", 0.8199, 0.4816, 0.6893], ["Sc", 0.2769, 0.137, 0.7151], ["Sc", 0.9487, 0.1499, 0.6658], ["N", 0.1034, 0.6954, 0.8426], ["N", 0.3347, 0.8425, 0.7458], ["Sc", 0.8844, 0.1716, 0.8809], ["O", 0.9609, 0.1639, 0.7495], ["O", 0.8541, 0.1423, 0.9613], ["N", 0.8203, 0.1721, 0.6379], ["O", 0.1155, 0.6782, 0.7072], ["O", 0.3976, 0.4368, 0.7923], ["O", 0.7846, 0.4694, 0.8884], ["Sc", 0.5984, 0.4605, 0.8861], ["La", 0.5466, 0.1416, 0.8821], ["O", 0.2981, 0.9709, 0.9018], ["Sc", 0.9654, 0.6343, 0.8777], ["Sc", 0.6519, 0.9899, 0.8295], ["Sc", 0.2116, 0.3637, 0.8204], ["O", 0.1351, 0.1783, 0.8009], ["O", 0.7228, 0.1498, 0.9084], ["Sc", 0.7779, 0.1715, 0.7577], ["Sc", 0.4834, 0.5141, 0.7129], ["La", 0.2853, 0.3314, 0.6552], ["N", 0.6373, 0.8363, 0.6355], ["Sc", 0.3129, 0.6854, 0.7151], ["N", 0.4773, 0.5116, 0.6351], ["O", 0.266, 0.5683, 0.8941], ["O", 0.5361, 0.2963, 0.9151], ["O", 0.1895, 0.5099, 0.7996]]}, "definitions": "The barrier for holes is the channel's valence edge less the insulator's, and that for electrons is the insulator's conduction edge less the channel's. By our own rule, the glass's valence edge passes over one filled level for every 20 anions, which in oxides usually puts it 0.2 to 0.7 eV under the highest, and with nitrogen can put it further. Its conduction edge passes over up to as many empty levels that are spread over fewer than ten atoms.", "run_times": ["r²SCAN and HSE06 on the channel's crystal (4 atoms): 11 s on 16 vCPUs (Intel Xeon).", "melt, quench and vibrations of the glass with PET-MAD, 6 runs (106 atoms): 1,883 to 1,983 s each on 4 vCPUs (AMD EPYC).", "r²SCAN relaxation of the glass in the DFT code, 6 runs (106 atoms): 200 to 492 s each on 16 vCPUs (AMD EPYC, Intel Xeon).", "levels of the glass in the DFT code, once with HSE06 and twice with dielectric-dependent PBE0, 6 runs (106 atoms): 253 to 581 s each on 16 vCPUs (AMD EPYC, Intel Xeon).", "melt and quench of the insulator on the channel with PET-MAD, 10 runs (291 atoms): 718 to 1,603 s each on 16 vCPUs (AMD EPYC, Intel Xeon).", "r²SCAN relaxation of the stack in the DFT code, 10 runs (381 atoms): 400 to 1,155 s each on 16 vCPUs (AMD EPYC, Intel Xeon)."]}